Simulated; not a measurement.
{"material": "amorphous TeO₂", "defect": "Mo in place of Te", "method": "These results are calculated by density functional theory, in the hybrid HSE06 unless a key names another functional. The film is modelled by 6 periodic cells, with no surface, which were chosen from 8 for a low energy and a wide gap. First the learned potential PET-MAD-S 1.6 quenched them from the melt at about 50 K/ps, with springs to keep hot anions from pairing. r²SCAN then aged each by keeping whichever of over 100 local disturbances lowered it, and r²SCAN+rVV10 relaxed it to zero stress. Plain r²SCAN then relaxed its atoms once more. Each site is a random Te atom of a cell. The film only relaxes about the defect, and isn't melted or annealed with it, so an impurity that was there during growth may be bonded otherwise. Our plane-wave PAW DFT code relaxed each charge at fixed volume and spin, first in r²SCAN (500 eV) from distorted starts and from the neighbouring charges' structures, and then in HSE06 (450 eV) from the best of those, at Γ. Spin–orbit coupling and zero-point motion are left out. Charged cells have Kumagai and Oba's correction, and vertical levels that of Gake et al., both in our own code, with the film's dielectric constants from perturbation theory in r²SCAN, at Γ in one to three of its cells.", "known_error": "In our tests, mostly on vacancies, H and main-group guests in oxides and nitrides, a site's thermodynamic level in HSE06 moved by 0.05 eV in VASP at the same structures (root mean square), by 0.2 in a cell four times as large, and by 0.2 with 60% more starts, which moved a mean of six sites by 0.1. Most hardly moved, and a few by 1 eV or more. Those starts moved HSE06's vertical levels by 0.4 eV, and formation energies in both HSE06 and r²SCAN by 0.2, apart from two sites in Si₃N₄. Where we compared them, HSE06's gaps of such cells lay from about 1.5 eV under measured ones (SiO₂ and AlN) to about 1 over (Nb₂O₅), so whether a level near an edge is in a real film's gap isn't settled.", "check_against_measurements": "In HSE06, eleven vertical levels in amorphous oxides were 0.9 eV from measured absorption, photoemission and detrapping energies (root mean square), which misses our bar of 0.6, though an absorption also has the attraction that these leave out. The error in a change was 1.2 eV, against 2.1 for predicting none. HSE06's thermodynamic levels in two silicate glasses failed against redox potentials in melts: under 80% of pairs were in order, and changes were worse than predicting none. A melt compensates each charge and these cells don't, and the errors follow the defect's charge, by about 1 eV for each unit.", "definitions": "A level is the Fermi level at which two relaxed charges are equal in energy, whatever barrier lies between them. A vertical level keeps the atoms of its first charge, and has no attraction between electron and hole. Each method's edges are its own highest filled and lowest empty levels of the same cell with nothing added. They can be tail states, and they and the film's own traps can lie on the miscoordinated atoms that a fast quench leaves. U is the level at which a charge gains an electron less that at which it loses one. It is given only at sites where every carrier is on or beside the defect, and the spin on the Mo changes in both steps with no bond between anions made or broken, so its mean needn't be the difference of the mean levels. A carrier counts as spread if under about half of it lies in a sphere of 15 atoms' volume. So small a cell can't hold a shallow, hydrogen-like state. A state with no unpaired electron is spin-restricted. Each method has its own state of each charge, which is the lowest that it found, except that one with a spread carrier has to be 0.7 eV lower to count, and one with a carrier trapped elsewhere 0.5 eV. Charges that weren't tried can be lower, as the film itself can trap further carriers. A bond is any contact within 0.45 Å of the covalent radii's sum that no third atom bridges at over 80°. Formation energies have the Fermi level at the method's own valence edge, and exchange atoms with bcc Mo and trigonal Te. They leave out what the glass itself gained, where undoing the defect shows a gain. If the Mo held all the change, its formal valence would be the charge plus 4.", "charges_tried": ["+2", "+1", "0", "−1"], "sites": 6, "levels": [{"charges": "+2/+1", "above_valence_edge_in_hse06_ev": {"mean": 2.27, "standard_deviation": 0.24, "sites": 6}, "below_conduction_edge_in_hse06_ev": {"mean": 1.65, "standard_deviation": 0.24, "sites": 6}, "above_valence_edge_by_site_in_hse06_ev": [2.23, 2.14, 2.22, 2.18, 2.13, 2.76], "above_valence_edge_in_r2scan_ev": {"mean": 1.87, "standard_deviation": 0.23, "sites": 6}}, {"charges": "+1/0", "above_valence_edge_in_hse06_ev": {"mean": 2.28, "standard_deviation": 0.37, "sites": 6}, "below_conduction_edge_in_hse06_ev": {"mean": 1.64, "standard_deviation": 0.33, "sites": 6}, "above_valence_edge_by_site_in_hse06_ev": [2.85, 2.02, 2.55, 2.37, 1.96, 1.95], "above_valence_edge_where_all_carriers_are_on_or_beside_the_defect_in_hse06_ev": {"mean": 2.34, "standard_deviation": 0.43, "sites": 4}, "above_valence_edge_in_r2scan_ev": {"mean": 1.74, "standard_deviation": 0.25, "sites": 6}, "notes_on_hse06": ["At 2 of the 6 sites a carrier lies mainly on the film's atoms beyond the defect's first neighbours at charge 0, in a trap that the film has anyway or that the defect made.", "At 1 of the 6 sites neither charge is the lowest anywhere in the gap."]}, {"charges": "0/−1", "above_valence_edge_in_hse06_ev": {"mean": 2.69, "standard_deviation": 0.59, "sites": 6}, "below_conduction_edge_in_hse06_ev": {"mean": 1.24, "standard_deviation": 0.58, "sites": 6}, "above_valence_edge_by_site_in_hse06_ev": [2.74, 2.7, 3.43, 1.62, 2.74, 2.89], "above_valence_edge_where_all_carriers_are_on_or_beside_the_defect_in_hse06_ev": {"mean": 2.9, "standard_deviation": 0.35, "sites": 4}, "above_valence_edge_in_r2scan_ev": {"mean": 2.33, "standard_deviation": 0.64, "sites": 6}, "notes_on_hse06": ["At 1 of the 6 sites a carrier lies mainly on the film's atoms beyond the defect's first neighbours at charge 0 and −1, in a trap that the film has anyway or that the defect made.", "At 1 of the 6 sites a carrier lies mainly on the film's atoms beyond the defect's first neighbours at charge 0, in a trap that the film has anyway or that the defect made."]}, {"charges": "+2/0", "above_valence_edge_in_hse06_ev": {"mean": 2.28, "standard_deviation": 0.19, "sites": 6}, "below_conduction_edge_in_hse06_ev": {"mean": 1.64, "standard_deviation": 0.15, "sites": 6}, "above_valence_edge_by_site_in_hse06_ev": [2.54, 2.08, 2.38, 2.27, 2.05, 2.35], "above_valence_edge_where_all_carriers_are_on_or_beside_the_defect_in_hse06_ev": {"mean": 2.26, "standard_deviation": 0.24, "sites": 4}, "above_valence_edge_in_r2scan_ev": {"mean": 1.81, "standard_deviation": 0.12, "sites": 6}, "notes_on_hse06": ["At 2 of the 6 sites a carrier lies mainly on the film's atoms beyond the defect's first neighbours at charge 0, in a trap that the film has anyway or that the defect made."]}, {"charges": "+1/−1", "above_valence_edge_in_hse06_ev": {"mean": 2.48, "standard_deviation": 0.35, "sites": 6}, "below_conduction_edge_in_hse06_ev": {"mean": 1.44, "standard_deviation": 0.33, "sites": 6}, "above_valence_edge_by_site_in_hse06_ev": [2.79, 2.36, 2.99, 2.0, 2.35, 2.42], "above_valence_edge_where_all_carriers_are_on_or_beside_the_defect_in_hse06_ev": {"mean": 2.58, "standard_deviation": 0.29, "sites": 5}, "above_valence_edge_in_r2scan_ev": {"mean": 2.04, "standard_deviation": 0.33, "sites": 6}, "notes_on_hse06": ["At 1 of the 6 sites a carrier lies mainly on the film's atoms beyond the defect's first neighbours at charge −1, in a trap that the film has anyway or that the defect made."]}, {"charges": "+2/−1", "above_valence_edge_in_hse06_ev": {"mean": 2.41, "standard_deviation": 0.25, "sites": 6}, "below_conduction_edge_in_hse06_ev": {"mean": 1.51, "standard_deviation": 0.23, "sites": 6}, "above_valence_edge_by_site_in_hse06_ev": [2.61, 2.29, 2.73, 2.06, 2.28, 2.53], "above_valence_edge_where_all_carriers_are_on_or_beside_the_defect_in_hse06_ev": {"mean": 2.49, "standard_deviation": 0.2, "sites": 5}, "above_valence_edge_in_r2scan_ev": {"mean": 1.98, "standard_deviation": 0.24, "sites": 6}, "notes_on_hse06": ["At 1 of the 6 sites a carrier lies mainly on the film's atoms beyond the defect's first neighbours at charge −1, in a trap that the film has anyway or that the defect made."]}], "vertical_levels": [{"from_charge": "+2", "to_charge": "+1", "above_valence_edge_in_hse06_ev": {"mean": 3.43, "standard_deviation": 0.16, "sites": 4}, "below_conduction_edge_in_hse06_ev": {"mean": 0.5, "standard_deviation": 0.14, "sites": 4}, "above_valence_edge_by_site_in_hse06_ev": [3.51, 3.55, 3.44, null, 3.2, null], "notes_on_hse06": ["At 2 of the 6 sites there is no value, as a carrier lay away from the defect, the orbital nearest the gap wasn't the defect's, the changed state wasn't found on it, or a calculation failed. The mean leaves such sites out."]}, {"from_charge": "+1", "to_charge": "+2", "above_valence_edge_in_hse06_ev": {"mean": 0.74, "standard_deviation": 0.29, "sites": 6}, "below_conduction_edge_in_hse06_ev": {"mean": 3.18, "standard_deviation": 0.27, "sites": 6}, "above_valence_edge_by_site_in_hse06_ev": [0.79, 0.68, 0.96, 0.73, 0.23, 1.04]}, {"from_charge": "+1", "to_charge": "0", "above_valence_edge_in_hse06_ev": {"mean": 3.44, "standard_deviation": 0.39, "sites": 3}, "below_conduction_edge_in_hse06_ev": {"mean": 0.47, "standard_deviation": 0.37, "sites": 3}, "above_valence_edge_by_site_in_hse06_ev": [null, 3.62, 3.71, null, 2.98, null], "notes_on_hse06": ["At 3 of the 6 sites there is no value, as a carrier lay away from the defect, the orbital nearest the gap wasn't the defect's, the changed state wasn't found on it, or a calculation failed. The mean leaves such sites out."]}, {"from_charge": "0", "to_charge": "+1", "above_valence_edge_in_hse06_ev": {"mean": 1.01, "standard_deviation": 0.23, "sites": 4}, "below_conduction_edge_in_hse06_ev": {"mean": 2.92, "standard_deviation": 0.23, "sites": 4}, "above_valence_edge_by_site_in_hse06_ev": [0.88, 0.85, 1.34, null, 0.95, null], "notes_on_hse06": ["At 2 of the 6 sites there is no value, as a carrier lay away from the defect, the orbital nearest the gap wasn't the defect's, the changed state wasn't found on it, or a calculation failed. The mean leaves such sites out."]}, {"from_charge": "0", "to_charge": "−1", "above_valence_edge_in_hse06_ev": {"mean": 3.9, "standard_deviation": 0.01, "sites": 2}, "below_conduction_edge_in_hse06_ev": {"mean": 0.05, "standard_deviation": 0.06, "sites": 2}, "above_valence_edge_by_site_in_hse06_ev": [3.91, 3.89, null, null, null, null], "notes_on_hse06": ["At 4 of the 6 sites there is no value, as a carrier lay away from the defect, the orbital nearest the gap wasn't the defect's, the changed state wasn't found on it, or a calculation failed. The mean leaves such sites out."]}, {"from_charge": "−1", "to_charge": "0", "above_valence_edge_in_hse06_ev": {"mean": 1.57, "standard_deviation": 0.11, "sites": 5}, "below_conduction_edge_in_hse06_ev": {"mean": 2.36, "standard_deviation": 0.08, "sites": 5}, "above_valence_edge_by_site_in_hse06_ev": [1.65, 1.47, 1.68, null, 1.43, 1.59], "notes_on_hse06": ["At 1 of the 6 sites there is no value, as a carrier lay away from the defect, the orbital nearest the gap wasn't the defect's, the changed state wasn't found on it, or a calculation failed. The mean leaves such sites out."]}], "u_by_charge_in_hse06_ev": {"+1": {"mean": 0.17, "standard_deviation": 0.37, "sites": 4}, "0": {"mean": 0.56, "standard_deviation": 0.45, "sites": 4}}, "states_in_hse06": [{"charge": "+2", "sites_where_it_is_the_lowest_of_the_charges_tried_somewhere_in_the_gap": 6, "sites_by_unpaired_electrons": {"0": 6}, "bonds_of_the_added_Mo": {"O": {"mean_number": 4.8, "mean_length_angstrom": 1.86}}, "formation_energy_in_r2scan_ev": {"mean": -5.97, "standard_deviation": 0.57, "sites": 6}}, {"charge": "+1", "sites_by_where_its_carriers_lie": {"on or beside the defect": 6}, "sites_where_it_is_the_lowest_of_the_charges_tried_somewhere_in_the_gap": 2, "sites_by_unpaired_electrons": {"1": 6}, "sites_by_element_with_most_spin": {"Mo": 6}, "spin_on_the_added_Mo_where_the_state_has_unpaired_electrons": {"mean": 0.77, "standard_deviation": 0.02, "sites": 6}, "bonds_of_the_added_Mo": {"O": {"mean_number": 5.3, "mean_length_angstrom": 1.95}}, "formation_energy_in_r2scan_ev": {"mean": -4.09, "standard_deviation": 0.46, "sites": 6}}, {"charge": "0", "sites_by_where_its_carriers_lie": {"on or beside the defect": 4, "some trapped elsewhere in the film": 2}, "sites_where_it_is_the_lowest_of_the_charges_tried_somewhere_in_the_gap": 4, "sites_by_unpaired_electrons": {"2": 5, "0": 1}, "sites_by_element_with_most_spin": {"Mo": 5}, "the_guests_spin_and_bonds_are_of": "the 4 of these sites with no carrier elsewhere", "spin_on_the_added_Mo_where_the_state_has_unpaired_electrons": {"mean": 1.55, "standard_deviation": 0.04, "sites": 4}, "bonds_of_the_added_Mo": {"O": {"mean_number": 5.5, "mean_length_angstrom": 2.01}}, "formation_energy_in_r2scan_ev": {"mean": -2.35, "standard_deviation": 0.44, "sites": 6}}, {"charge": "−1", "sites_by_where_its_carriers_lie": {"on or beside the defect": 5, "some trapped elsewhere in the film": 1}, "sites_where_it_is_the_lowest_of_the_charges_tried_somewhere_in_the_gap": 6, "sites_by_unpaired_electrons": {"3": 5, "1": 1}, "sites_by_element_with_most_spin": {"Mo": 6}, "the_guests_spin_and_bonds_are_of": "the 5 of these sites with no carrier elsewhere", "spin_on_the_added_Mo_where_the_state_has_unpaired_electrons": {"mean": 2.4, "standard_deviation": 0.02, "sites": 5}, "bonds_of_the_added_Mo": {"O": {"mean_number": 5.6, "mean_length_angstrom": 2.1}}, "formation_energy_in_r2scan_ev": {"mean": -0.02, "standard_deviation": 0.52, "sites": 6}}], "film": {"cells": 6, "atoms_in_a_cell": {"O": 68, "Te": 34}, "atoms_of_all_its_cells_by_number_of_bonds_in_r2scan": {"O": {"1": 22, "2": 363, "3": 23}, "Te": {"3": 36, "4": 129, "5": 39}}, "density_in_r2scan_rvv10_g_per_cm3": 5.56, "static_dielectric_constant_in_r2scan": 26.13, "electronic_dielectric_constant_in_r2scan": 4.64, "gap_in_hse06_ev": 3.92, "gap_in_r2scan_ev": 3.1, "cells_found_to_trap_one_hole_stably_with_nothing_added_in_hse06": "6 of 6", "level_of_that_hole_above_valence_edge_in_hse06_ev": {"mean": 0.71, "standard_deviation": 0.07, "sites": 6}, "cells_found_to_trap_one_electron_stably_with_nothing_added_in_hse06": "6 of 6", "level_of_that_electron_above_valence_edge_in_hse06_ev": {"mean": 3.03, "standard_deviation": 0.13, "sites": 6}}, "run_times": ["a batch of r²SCAN relaxations in our DFT code, 154 runs (102 atoms): 14 to 873 s each on 16 vCPUs (AMD EPYC, Intel Xeon).", "a batch of HSE06 relaxations in our DFT code, 41 runs (102 atoms): 54 to 1,375 s each on 16 vCPUs (AMD EPYC).", "a batch of HSE06 single points in our DFT code, 6 runs (102 atoms): 46 to 745 s each on 16 vCPUs (AMD EPYC)."]}